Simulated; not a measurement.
{"formula": "GeTe", "space_group": "R3m", "property": "a dopant's or impurity's charge states, levels and formation energy", "of": {"defect": "S on Te's site"}, "series": ["Guests on Te's site in GeTe (R3m)", "S on Te's site in different crystals"], "results": {"r²SCAN+rVV10": {"method": {"name": "r²SCAN+rVV10 supercell at one k-point, searched from several starting structures in PBEsol, corrected for its size, and set against HSE06's band edges, with the energies of the states that are stable or nearly so from a larger supercell of 100 atoms at four k-points", "program": "VASP 6.6.1 for the supercells and the alignment of the band edges, and our DFT code for the host's permittivities, gap in HSE06 and competing phases, with our own scripts for the search, the relaxations and the size correction", "known_error": "As it's run here, against 16 measured levels of s and p elements on a site (12 in Si or Ge), this method was 0.09 eV off on average, or 7% of the gap (34% at worst), where guessing mid-gap is 31% off. That passed our mark. It gave no value for 2 more. For impurities of all sorts it missed our pass mark in Ge, since it lacked over a fifth of the levels and it often mistook the change from one guest to another: 29 levels were 24% of the gap off on average, and mostly too high. The tests of the method as it's run here weren't blind: the calculation, and our rules for which values count, were refined after results on those cases had been seen, though nothing was fitted to them. Formation energies were checked only for 8 interstitial 3d metals in Si, and were 0.43 eV (16%) from measured ones on average, and mostly too low.", "formation_energies": "They are VASP's, all lowered by 0.02 eV, which is our DFT code's difference from it on single points at a charge of 0, each with its own elements. That is because VASP's PAW files here are lighter."}, "values": {"host_band_gap_in_HSE06_eV": 0.72, "stable_charges": [0], "transition_levels": [], "formation_energy_with_fermi_level_at_valence_band_top_eV": {"0": 0.4, "-1": 1.51, "-2": 2.4}, "formation_energy_with_fermi_level_in_mid_gap_eV": 0.4, "growth_for_these_energies": {"favours_the_defect": "most", "chemical_potentials_from_elements_at_0_K_eV": {"S": -0.6, "Te": -0.08}, "in_equilibrium_with": ["elemental Ge", "solid GeS₂ from the Materials Project"]}}, "bader_charges": {"method": "Bader's partition of r²SCAN+rVV10's density in our DFT code, on VASP's structures and spins, in units of e. They are usually much smaller than formal charges.", "by_the_cell's_charge": {"0": {"guest": -0.84, "atom_that_it_replaces": -0.39, "nearest_neighbours": [{"element": "Ge", "count": 3, "mean_charge": 0.54, "in_the_perfect_crystal": 0.39}]}}}, "second_code": {"method": "Our DFT code repeated the stable states in r²SCAN+rVV10 as single points on VASP's structures and spins, with its own PAW files and its own energies of the elements. It then searched each for a lower electronic state, with the spin free and the atoms held. The structures, the band edges, any change in a larger supercell and any hydrogen-like estimate are taken from the first calculation, so those aren't checked.", "formation_energy_from_the_elements_in_mid_gap": {"VASP_eV": -0.1, "dft_eV": -0.12}, "search_by_charge": {"0": "It found no state more than 0.05 eV lower."}}}, "HSE06": {"method": {"name": "HSE06 supercell at one k-point, with the atoms relaxed from where r²SCAN+rVV10 left them after a search in PBEsol, and corrected for its size, with r²SCAN+rVV10's changes of energy in a larger supercell of 100 atoms at four k-points", "program": "Our DFT code, after the semilocal runs in VASP 6.6.1, with our own scripts for the search, the relaxations and the size correction", "known_error": "As it's run here, against 18 measured levels of s and p elements on a site (13 in Si or Ge), this method was 0.08 eV off on average, or 9% of the gap (36% at worst), and mostly too high, where guessing mid-gap is 32% off. That passed our mark. For impurities of all sorts it missed our pass mark in Ge, since it lacked over a fifth of the levels and it often mistook the change from one guest to another: 30 levels were 24% of the gap off on average, and mostly too high. The tests of the method as it's run here weren't blind: the calculation, and our rules for which values count, were refined after results on those cases had been seen, though nothing was fitted to them."}, "values": {"host_band_gap_eV": 0.72, "stable_charges": [0], "transition_levels": []}}, "DD-RSH-CAM": {"method": {"name": "DD-RSH-CAM supercell at one k-point, with the atoms relaxed from where r²SCAN+rVV10 left them after a search in PBEsol, and corrected for its size, with r²SCAN+rVV10's changes of energy in a larger supercell of 100 atoms at four k-points", "program": "Our DFT code, after the semilocal runs in VASP 6.6.1, with our own scripts for the search, the relaxations and the size correction", "known_error": "As it's run here, against 16 measured levels of s and p elements on a site (13 in Si or Ge), this method was 0.10 eV off on average, or 10% of the gap (42% at worst), and mostly too high, where guessing mid-gap is 31% off. That passed our mark. It gave no value for 2 more. For impurities of all sorts it missed our pass mark in Ge, since it lacked over a fifth of the levels and it often mistook the change from one guest to another: 30 levels were 23% of the gap off on average, and mostly too high. The tests of the method as it's run here weren't blind: the calculation, and our rules for which values count, were refined after results on those cases had been seen, though nothing was fitted to them."}, "values": {"host_band_gap_eV": 0.54, "stable_charges": [0], "transition_levels": []}}}, "agreement": "The functionals r²SCAN+rVV10, HSE06 and DD-RSH-CAM agree that this defect stays neutral, with no donor or acceptor level. These results aren't independent: the hybrids start from r²SCAN+rVV10's structures and spins, or from each other's, and try no other charge, and r²SCAN+rVV10 takes HSE06's band edges.", "formation_energy_from_the_elements_in_mid_gap": {"about": "The guest comes from its element at 0 K, and any atom that it replaces returns to its own, so no compound limits their chemical potentials. The Fermi level is in the middle of HSE06's gap, and each method has its own lowest charge there. The elements have r²SCAN's structures and magnetic orders in each method, but for weak moments and moves worth under 0.05 eV, and any change that r²SCAN found in a larger supercell is added in each. Unless it's noted otherwise, the r²SCAN and rev-vdW-DF2 values are VASP's, shifted by our DFT code's difference from it on single points in r²SCAN. The HSE06 value comes from the same code and supercells as its levels, with no dispersion forces. The rev-vdW-DF2 value comes from single points in VASP on r²SCAN's structures and spins, at each charge within 0.5 eV of the lowest in r²SCAN. HSE06's and rev-vdW-DF2's formation energies haven't been checked against measurements.", "r²SCAN+rVV10": {"program": "VASP, shifted towards our DFT code", "charge": 0, "energy_eV": -0.12}, "HSE06": {"program": "our DFT code", "charge": 0, "energy_eV": -0.04, "by_charge_with_fermi_level_at_valence_band_top_eV": {"0": -0.04}}, "rev-vdW-DF2": {"program": "VASP, shifted towards our DFT code", "charge": 0, "energy_eV": -0.2}, "agreement": {"on_the_sign": "too near zero to tell", "spread_eV": 0.16, "spread_as_percent_of_the_mean_size": 133}}, "explaining_quantities": {"about": "These are for the first supercell, and the charges that came out stable, except those whose energy is only an estimate. Each functional relaxes from the last one's structure, and stops once it's predicted to gain under 8 meV more (16 in r²SCAN, after its first step), so distances may be a few hundredths of an Å off its own minimum, or still the last one's. One k-point can split bonds that should be equal, by as much as 6% for a soft centre in a narrow gap, and so a splitting of that size doesn't show a real distortion. A guest's move off its site may be false too. Orbitals are Kohn–Sham ones at the supercell's one k-point, which misses the band edges, and count from that functional's own valence-band top with no correction for the cell's charge, so they aren't transition levels. The nearest atoms needn't all be bonded.", "host_band_edges_on_r²SCAN+rVV10's_structure_with_the_mean_potentials_aligned": {"r²SCAN+rVV10": {"valence_band_top_eV": 0.0, "conduction_band_bottom_eV": 0.52}, "HSE06": {"valence_band_top_eV": -0.11, "conduction_band_bottom_eV": 0.61}}, "host_static_permittivity_in_r²SCAN_principal_values": [39.2, 105.8, 105.8], "r²SCAN+rVV10": {"moments_and_shares": "within VASP's atomic spheres", "nearest_atoms_of_the_replaced_atom_Å": {"Ge": [2.8, 2.86, 2.86, 3.17, 3.18, 3.23]}, "by_charge": {"0": {"no_atom_moved_in_this_functional": true, "nearest_atoms_Å": {"Ge": [2.47, 2.51, 2.52, 3.43, 3.44, 3.47]}, "guest_off_its_site_Å": 0.32, "largest_move_of_a_host_atom_Å": 0.2, "the_cell's_moment_μB": 0, "highest_filled_orbital": {"eV": -0.41, "percent_on_the_guest": 1}, "lowest_empty_orbital": {"eV": 0.85, "percent_on_the_guest": 1}}}}, "HSE06": {"moments_and_shares": "Hirshfeld's and Voronoi's, in our DFT code", "nearest_atoms_of_the_replaced_atom_Å": {"Ge": [2.8, 2.86, 2.86, 3.18, 3.18, 3.23]}, "by_charge": {"0": {"no_atom_moved_in_this_functional": true, "nearest_atoms_Å": {"Ge": [2.47, 2.51, 2.51, 3.44, 3.44, 3.48]}, "guest_off_its_site_Å": 0.32, "largest_move_of_a_host_atom_Å": 0.2, "the_cell's_moment_μB": 0, "highest_filled_orbital": {"eV": -0.48, "percent_on_the_guest": 1}, "lowest_empty_orbital": {"eV": 1.09, "percent_on_the_guest": 1}}}}, "DD-RSH-CAM": {"moments_and_shares": "Hirshfeld's and Voronoi's, in our DFT code", "nearest_atoms_of_the_replaced_atom_Å": {"Ge": [2.81, 2.87, 2.87, 3.17, 3.17, 3.22]}, "by_charge": {"0": {"no_atom_moved_in_this_functional": true, "nearest_atoms_Å": {"Ge": [2.48, 2.52, 2.52, 3.42, 3.43, 3.46]}, "guest_off_its_site_Å": 0.32, "largest_move_of_a_host_atom_Å": 0.2, "the_cell's_moment_μB": 0, "highest_filled_orbital": {"eV": -0.47, "percent_on_the_guest": 1}, "lowest_empty_orbital": {"eV": 0.9, "percent_on_the_guest": 1}}}}}, "structure": {"host": {"relaxed_in": "r²SCAN+rVV10", "relaxed_by": "our DFT code", "cell": {"a": 4.171, "c": 10.808}, "sites": [["Ge", "3a", 0, 0, 0], ["Te", "3a", 0, 0, 0.4678]], "starting_structure": "a calculated one from the Materials Project"}, "defect_in_r²SCAN+rVV10": {"supercell_vectors_Å": [[0.0, 0.0, -10.808], [10.428, 6.021, -3.603], [0.0, -12.042, -3.603]], "the_16_nearest_atoms_from_the_guest_by_charge_Å": {"0": [["Ge", 1.88, 1.09, -1.18], ["Ge", -0.02, -2.24, -1.14], ["Ge", -1.95, 1.1, -1.15], ["Ge", 2.08, -1.25, 2.42], ["Ge", -0.05, 2.43, 2.43], ["Ge", -2.15, -1.23, 2.43], ["Te", -2.09, -1.21, -3.29], ["Te", 2.09, -1.21, -3.29], ["Te", 0.0, 2.42, -3.29], ["Te", -2.07, -3.58, 0.33], ["Te", -4.13, 0.0, 0.33], ["Te", 2.07, 3.59, 0.32], ["Te", 4.14, 0.0, 0.32], ["Te", 2.08, -3.6, 0.32], ["Te", -2.08, 3.61, 0.32], ["Te", 2.08, 1.2, 3.93]]}}}, "notes": {"on all the methods": ["Charges from +2 to −2 were calculated, in a supercell of 50 atoms whose images lie 10.8 Å apart. There, at one mean-value k-point, away from Γ, VASP relaxed 60 defect structures with PBEsol, and then, with r²SCAN+rVV10, the best at each charge that the defect held. A relaxation stops, often at its first step in the second functional, once it is predicted to gain under 4 meV more in the first or 8 meV in the second (16 after its first step), and that gain is counted. One that runs out of steps may have up to 50 meV left. The size correction (after Kumagai and Oba) uses a static permittivity of 39 to 106 by axis. Of the structures in PBEsol, 36 began from random distortions, at charges of 0, −1 and −2, and 15 of these came to no usable end. Where PBEsol left other forms near the best there, the lowest few were relaxed in r²SCAN+rVV10 too. That stage found no clearly lower state that is counted.", "An electron that might trap itself beside it wasn't sought.", "Only the nearest neighbours are listed, so longer bonds may be left out.", "Every value leaves out spin–orbit coupling, which in r²SCAN+rVV10 narrows the host's gap by 0.10 eV (20%).", "The host was relaxed with its symmetry kept. On a coarser k-mesh that both codes took, VASP's gap with the supercell's PAW files differs from our DFT code's in HSE06 by −0.020 eV (−2.7%), and in DD-RSH-CAM by +0.030 eV (+5.5%).", "DD-RSH-CAM's share of exact exchange comes from the electronic permittivity in r²SCAN, and wasn't made self-consistent. Fitted to the screening in the random-phase approximation on r²SCAN's bands, its inverse range is 1.21 Å⁻¹.", "The search can still miss a lower structure. In 91 settled defects of a random sample, twelve further random starting structures at each charge that they held lowered the least energy at some Fermi level by over 0.1 eV in 11, in r²SCAN's first supercell. The median of those falls was 0.4 eV (17% of the gap), and the largest 1.9 eV. Counting unstable charges too, 27 of 424 states fell by over 0.1 eV. This record's values include no such further random structures.", "To scale any error here, 0.1 eV is 14% of this crystal's gap in HSE06. The tests and other runs of ours that the methods' notes cite mostly used earlier builds of the programs."], "on r²SCAN+rVV10": ["Aligned by the mean electrostatic potential, HSE06's valence-band top lies 0.11 eV below r²SCAN+rVV10's, and its conduction-band bottom 0.09 eV above r²SCAN+rVV10's, whose gap is 0.52 eV with the supercell's settings. Unless it is said below, a deep level stays put while those edges move, so its depth changes by that edge's shift.", "With r²SCAN+rVV10, VASP also relaxed the states that are stable or nearly so in a larger supercell, of 100 atoms whose images lie 14.0 Å apart, and corrected them likewise. That changed their energies by −0.12 eV at 0 and 0.00 eV at −1. In that cell they and the perfect crystal were last relaxed with four k-points in place of one, which by itself changed their energies by up to 0.03 eV, except that a state with a trapped or a widely spread carrier kept one, and takes that change from a state without it. One k-point had distorted the perfect crystal there, by 0.06 Å (root mean square), which the four undid. The first supercell keeps such a distortion, of 0.04 Å in r²SCAN+rVV10, so its structures are less sure. The results include those changes, while the structures are the first cell's. Any other charge takes the change of the nearest one that was repeated. Counting from the valence-band top, the first cell alone gave no level in the gap. A still larger cell might move the formation energy by up to as much again, either way.", "The defect is neutral at every Fermi level, with no level in the gap. No negative state was found to be stable in the gap (though the crossing (0/−1) lies only 0.39 eV inside the conduction band).", "At a charge of 0, it has 4 Ge at 2.47 to 3.43 Å, where Te had 6 Ge at 2.81 to 3.23 Å (of which 2 Ge are now 3.44 to 3.47 Å away), and lies 0.3 Å off the site.", "At a charge of −2 it or the atoms near it can rearrange, but the best such structure that was found misses being stable by 0.56 eV where it comes nearest: it has 5 Ge at 2.47 to 3.24 Å, where Te had 6 Ge at 2.81 to 3.23 Å (of which 1 Ge is now 3.27 Å away), and lies 0.4 Å off the site.", "At a charge of −1, where it isn't stable, the last carriers may be the band's own, which only so small a cell holds near the defect.", "The chemical potentials rest on energies at 0 K in r²SCAN+rVV10, by our DFT code, of the elements, the host and any competing phases, each relaxed within its symmetry and searched for lower magnetic states in small cells. Those phases were picked from lists of known and predicted crystals by earlier calculations and learned potentials' estimates, so one may have been missed. Unmeasured cells that seem to be only the host with a little of the guest weren't counted."], "on HSE06": ["Our DFT code then relaxed the perfect cell and three of the defect's structures in HSE06, on the same lattice but without dispersion forces. The perfect cell's atoms moved by up to 0.01 Å, which gained 0.01 eV, and the defect's structures were given the same moves beforehand. The valence-band top and the gap of 0.72 eV are HSE06's by our DFT code for the crystal's own cell, whose atoms were relaxed likewise, but on a k-mesh and with its symmetry kept. That hardly changed the gap.", "At each structure's end our DFT code searched for a lower electronic state, with the net spin free. The atoms were held in that search, so it can miss a state that is lower only once they have moved. For the states that count it found none more than 0.03 eV lower.", "With r²SCAN+rVV10, VASP also relaxed the states that are stable or nearly so in a larger supercell, of 100 atoms whose images lie 14.0 Å apart, and corrected them likewise. That changed their energies by −0.12 eV at 0 and 0.00 eV at −1. In that cell they and the perfect crystal were last relaxed with four k-points in place of one, which by itself changed their energies by up to 0.03 eV, except that a state with a trapped or a widely spread carrier kept one, and takes that change from a state without it. One k-point had distorted the perfect crystal there, by 0.06 Å (root mean square), which the four undid. The first supercell keeps such a distortion, of 0.04 Å in r²SCAN+rVV10, so its structures are less sure. HSE06 wasn't run in that cell, and its energies at those charges are given the same changes. Any other charge takes the change of the nearest one that was repeated.", "The defect is neutral at every Fermi level, with no level found in the gap. No positive state was found to be stable in the gap. No negative state was found to be stable in the gap (though the crossing (0/−1) lies only 0.36 eV inside the conduction band).", "Counting from the valence-band top, the study from r²SCAN+rVV10's energies, in the same gap, has no level in the gap.", "At a charge of 0, it has 4 Ge at 2.47 to 3.44 Å, where Te had 6 Ge at 2.81 to 3.24 Å (of which 2 Ge are now 3.44 to 3.48 Å away), and lies 0.3 Å off the site.", "At a charge of −2 it can rearrange, but the best such structure that was found misses being stable by 0.49 eV where it comes nearest: it has 5 Ge at 2.46 to 3.27 Å, where Te had 6 Ge at 2.81 to 3.24 Å (of which 1 Ge is now 3.32 Å away), and lies 0.5 Å off the site.", "The defect's own relaxation in HSE06 gained 0.00 eV at 0, 0.01 eV at −1 and 0.04 eV at −2."], "on DD-RSH-CAM": ["Our DFT code then relaxed the perfect cell and three of the defect's structures in DD-RSH-CAM, on the same lattice but without dispersion forces. The perfect cell's atoms moved by up to 0.01 Å, which gained 0.01 eV, and the defect's structures were given the same moves beforehand. The valence-band top and the gap of 0.54 eV are DD-RSH-CAM's by our DFT code for the crystal's own cell, whose atoms were relaxed likewise, but on a k-mesh and with its symmetry kept. That narrowed the gap by 0.01 eV. DD-RSH-CAM's share of exact exchange falls from 100% at short range to 3% at long range, which is the inverse of the crystal's electronic permittivity, and is half way between at 0.4 Å.", "At each structure's end our DFT code searched for a lower electronic state, with the net spin free. The atoms were held in that search, so it can miss a state that is lower only once they have moved. For the states that count it found none more than 0.03 eV lower.", "With r²SCAN+rVV10, VASP also relaxed the states that are stable or nearly so in a larger supercell, of 100 atoms whose images lie 14.0 Å apart, and corrected them likewise. That changed their energies by −0.12 eV at 0 and 0.00 eV at −1. In that cell they and the perfect crystal were last relaxed with four k-points in place of one, which by itself changed their energies by up to 0.03 eV, except that a state with a trapped or a widely spread carrier kept one, and takes that change from a state without it. One k-point had distorted the perfect crystal there, by 0.06 Å (root mean square), which the four undid. The first supercell keeps such a distortion, of 0.04 Å in r²SCAN+rVV10, so its structures are less sure. DD-RSH-CAM wasn't run in that cell, and its energies at those charges are given the same changes. Any other charge takes the change of the nearest one that was repeated.", "The defect is neutral at every Fermi level, with no level found in the gap. No positive state was found to be stable in the gap. No negative state was found to be stable in the gap (though the crossing (0/−1) lies only 0.37 eV inside the conduction band).", "Counting from the valence-band top, the study from r²SCAN+rVV10's energies, in HSE06's gap of 0.7 eV, has no level in the gap.", "At a charge of 0, it has 4 Ge at 2.48 to 3.42 Å, where Te had 6 Ge at 2.82 to 3.22 Å (of which 2 Ge are now 3.43 to 3.46 Å away), and lies 0.3 Å off the site.", "At a charge of −2 it can rearrange, but the best such structure that was found misses being stable by 0.47 eV where it comes nearest: it has 5 Ge at 2.47 to 3.24 Å, where Te had 6 Ge at 2.82 to 3.22 Å (of which 1 Ge is now 3.29 Å away), and lies 0.4 Å off the site.", "The defect's own relaxation in DD-RSH-CAM gained 0.00 eV at 0, 0.01 eV at −1 and 0.01 eV at −2."]}, "run_times": ["HSE06 single point, with a search for lower states, in our DFT code (50 atoms): 167 s on 8 vCPUs (AMD EPYC).", "HSE06 relaxation, with a search for lower states, in our DFT code (50 atoms): 144 s on 8 vCPUs (AMD EPYC).", "HSE06 band edges of the host in our DFT code (2 atoms): 6 s on 16 vCPUs (AMD EPYC).", "HSE06 relaxation of the host's own cell in our DFT code (2 atoms): 12 s on 8 vCPUs (AMD EPYC).", "HSE06 band edges of the host in our DFT code (2 atoms): 37 s on 8 vCPUs (Intel Xeon).", "HSE06 relaxation, with a search for lower states, in our DFT code, 3 runs (50 atoms): 12 to 19 s each on one H200.", "DD-RSH-CAM single point, with a search for lower states, in our DFT code (50 atoms): 220 s on 8 vCPUs (AMD EPYC).", "DD-RSH-CAM relaxation, with a search for lower states, in our DFT code (50 atoms): 124 s on 8 vCPUs (AMD EPYC).", "DD-RSH-CAM band edges of the host in our DFT code (2 atoms): 9 s on 16 vCPUs (AMD EPYC).", "DD-RSH-CAM relaxation of the host's own cell in our DFT code (2 atoms): 9 s on 8 vCPUs (AMD EPYC).", "DD-RSH-CAM band edges of the host in our DFT code (2 atoms): 42 s on 8 vCPUs (Intel Xeon).", "DD-RSH-CAM relaxation, with a search for lower states, in our DFT code, 3 runs (50 atoms): 17 to 29 s each on one H200.", "HSE06 single point of a reference in our DFT code, 2 runs (3 to 32 atoms): 22 to 44 s each on 8 vCPUs (AMD EPYC).", "r²SCAN+rVV10 single point, with a search for lower states, in our DFT code, 2 runs (50 atoms): 45 to 101 s each on 8 vCPUs (AMD EPYC, Intel Xeon).", "r²SCAN+rVV10 single point of a reference in our DFT code, 2 runs (3 to 32 atoms): 8 to 9 s each on 8 vCPUs (Intel Xeon)."]}